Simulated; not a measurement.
{"subject": "4H-SiC with Bi on 2.08% of the Si sites (1.0×10²¹ cm⁻³)", "series": ["Dopants on 2.08% of the Si sites of 4H-SiC (1.0×10²¹ cm⁻³)", "Bi on Si in 4H-SiC"], "host": {"name": "4H-SiC", "space_group": "P6_3mc", "conventional_vectors_ang": {"a": [1.539, -2.665, 0.0], "b": [-3.078, 0.0, 0.0], "c": [0.0, 0.0, -10.077]}, "about": "Its lattice was relaxed beforehand in our DFT code, with r²SCAN.", "conduction_edge_at": "M", "valence_edge_at": "Γ"}, "cell": {"about": "One neutral dopant in a periodic cell with the undoped lattice, so the dopants form an ordered array, all of them substitutional, with no pairs, clusters or compensating defects. It doesn't show whether so much can be dissolved, or how much of it would be active in a real sample. In particular, one neutral dopant can't form a negative DX centre by taking another's electron.", "formula": "Si47C48Bi", "nearest_dopants_apart_ang": 10.1, "vectors_ang": [[0.0, 0.0, -10.077], [-9.233, -5.331, 0.0], [-9.233, 5.331, 0.0]]}, "structure": {"method": "r²SCAN in VASP 6.6.1 (our patched build), on a k-mesh of 3×3×3, through Γ, with our own optimiser. PBEsol first relaxed 12 starts with no symmetry in a cell of 72 atoms: the dopant on each of the 2 distinct sites, and on the best one or two, with its neighbours moved out or in, with a bond broken in either of two ways, and shaken. r²SCAN then relaxed the lowest few there, each with the symmetry that it nearly had, and the best once more with no symmetry and a bond stretched. The lowest, and up to three others that might be lower at this concentration, were then relaxed in this cell. A form with less symmetry is taken only if it's lower by about 0.03 eV. In r²SCAN, a dopant whose valence differs from the replaced atom's began with a moment, and unless one is given lost it, or was lower without it. A hybrid's own relaxation, which wasn't run, might trap a carrier that this leaves free. On a k-mesh of 5×5×5, through Γ, the best form's forces were large, so it was relaxed again there. The other forms' energies are from before that, on the first mesh.", "site": "Si 2a, beside 4 C (quasi-cubic)", "point_group": "3m", "keeps_the_site's_symmetry": true, "dopant's_move_ang": 0.02, "bonds_ang": ["C 2.191", "C 2.191", "C 2.191", "C 2.202"], "the_replaced_atom's_bonds_ang": ["C 1.883", "C 1.883", "C 1.883", "C 1.889"], "atoms_near_the_dopant_ang": ["Bi 0.000 0.000 0.000", "C 0.000 -2.060 -0.747", "C 1.784 1.030 -0.747", "C -1.784 1.030 -0.747", "C 0.000 0.000 2.202", "C 0.000 0.000 -3.126", "Si -3.148 0.009 -0.027", "Si 1.566 -2.731 -0.027", "Si -1.566 -2.731 -0.027", "Si 1.582 2.722 -0.027", "Si -1.582 2.722 -0.027", "Si 3.148 0.009 -0.027", "Si -1.569 -0.906 2.576", "Si 0.000 1.812 2.576", "Si 1.569 -0.906 2.576", "Si 0.000 -1.838 -2.587", "Si 1.592 0.919 -2.587", "Si -1.592 0.919 -2.587", "C -3.075 -0.001 1.869", "C 1.538 -2.662 1.869", "C -1.538 -2.662 1.869", "C 1.537 2.663 1.869", "C -1.537 2.663 1.869", "C 3.075 -0.001 1.869", "C -3.066 -1.770 -0.652", "C 0.000 3.541 -0.652", "C 3.066 -1.770 -0.652"], "other_forms": [{"energy_over_it_eV": 0.14, "site": "Si 2b, beside 4 C (hexagonal)", "point_group": "3m", "keeps_the_site's_symmetry": true, "dopant's_move_ang": 0.01, "bonds_ang": ["C 2.153", "C 2.153", "C 2.153", "C 2.158"]}], "notes": ["Another site or form lies close, and the other methods might prefer it."]}, "lattice_strain": {"method": "r²SCAN in VASP 6.6.1 (our patched build): the doped cell's stress, less the undoped cell's and corrected for the plane waves' cutoff and the forces left on its atoms, over the host's stiffness. This is the strain that would free the cell, to first order, averaged over the dopant's orientations. It includes the free carriers' own effect. The bands below are at the undoped lattice, and the gap's further change is the undoped host's under this strain, in r²SCAN.", "known_error": "Against measured lattices, for 17 dopants in Si, Ge, diamond, GaAs, GaSb and two oxides, the median error in the strain over the dopants' density was 0.25 Å³, or 9%, with every sign right, which passed our check. In those oxides, Nb's in SrTiO₃ was 1% too large, and Sn's in In₂O₃ 37% too small. It has no layered host.", "mean_linear_strain_percent": 0.497, "by_axis_percent": {"across c": 0.488, "along c": 0.516}, "linear_strain_over_the_dopants'_density_ang3": 4.93, "gap's_further_change_eV": -0.009}, "bands": {"method": "Each method is a self-consistent run in VASP 6.6.1 (our patched build) on the structure above, with a Gaussian smearing of 0.08 eV and no spin–orbit coupling. Our own script unfolds its orbitals by projecting them on the host's Bloch states. A doped cell's band edge is where most of the weight of the host's edge state has gone, so the dopant's own states may lie in the gap beyond it. Where the dopant splits degenerate states, an edge or valley is the mean of those that fold onto one k-point of the cell. Changes are from the same cell with no dopant, and an edge's own shift is against the mean potential at the cores of the host's atoms beyond the dopant's neighbours. A share on an atom is that of the weight within all the atoms' spheres. Carriers count as free where over half of their orbital (or 35%, if that gives a whole number of them) lies on the host's few states nearest the edge, or nearly all on its nearest dozen, and the edge itself holds some. Two filled orbitals that share one such state evenly count as one. The plane waves reach 430 eV, with the PAW files Bi_d_GW, C_GW and Si_GW. Levels are from the doped cell's valence edge, and their ranges are over the k-points that were run. The dopant's own are the states with over a quarter of their weight on it, within the energies that were looked at.", "known_error": "Which of a dopant's carriers are bound, and its own levels, weren't checked against measurements, and one dopant in a cell can't be a mixture of charge states. Mo on 6.25% of In₂O₃'s In sites has no free electrons here in HSE06, though measured Mo-doped films have 2 to 5×10²⁰ cm⁻³. In our tests on F in ZnO and Al in Si, a cutoff of 620 eV with finer grids moved the meta-GGAs' change of gap, Fermi level and mass by at most 1%. For Al in 54 atoms of Si, a finer k-mesh moved HSE06's by 3%, 1% and under 1%. The array's shape matters. For 147 dopants in two shapes of cell, scaled to one concentration, r²SCAN's change of gap differed by a median of 0.012 eV (28% of it), and for one in ten by over 0.04 eV, or more than its own size.", "HSE06, a screened hybrid": {"k_mesh": "2×2×2, shifted off Γ", "spin": "It was started with a moment, and the array's moments are all parallel. An edge's level is the two spins' mean.", "outcome": "It gives no free carriers to the host's bands. The Fermi level lies in a partly filled band of the dopant's own making.", "moment_bohr_magnetons": {"in_the_dopant's_sphere": 0.1, "in_its_neighbours'": 0.22}, "undoped_gap_eV": 3.136, "gap_change_eV": -0.083, "conduction_edge": {"shift_eV": -0.107, "weight_kept_percent": 94, "on_the_dopant_percent": 5.9, "split_in_the_majority_spin_between": [{"shift_eV": -0.768, "weight_percent": 10}, {"shift_eV": -0.071, "weight_percent": 64}, {"shift_eV": 0.039, "weight_percent": 18}], "minority_spin_over_majority_eV": 0.036}, "valence_edge": {"shift_eV": -0.023, "weight_kept_percent": 96, "on_the_dopant_percent": 0.9, "minority_spin_over_majority_eV": 0.013}, "impurity_bands_in_the_gap": [{"spin": "majority", "range_at_its_few_k_points_eV": [2.39, 2.98], "on_the_dopant_percent": 32, "on_its_neighbours_percent": 39, "can_hold_electrons": 1}], "energies_looked_at_eV": [-1.2, 6.6], "notes": ["Its k-mesh is too coarse to give a wide band's mean level or filling, and may part one such band into several entries."]}, "r²SCAN, a meta-GGA": {"k_mesh": "5×5×5, through Γ", "spin": "It was started with a moment, and the array's moments are all parallel. An edge's level is the two spins' mean.", "outcome": "The dopant mixes so strongly with the host's conduction band that its electrons are neither clearly free nor clearly bound, so they are given no number, Fermi level or mass.", "moment_bohr_magnetons": {"in_the_dopant's_sphere": 0.03, "in_its_neighbours'": 0.06}, "undoped_gap_eV": 2.605, "gap_change_eV": -0.07, "conduction_edge": {"shift_eV": -0.095, "weight_kept_percent": 94, "on_the_dopant_percent": 5.9, "split_in_the_majority_spin_between": [{"shift_eV": -0.546, "weight_percent": 11}, {"shift_eV": -0.063, "weight_percent": 65}, {"shift_eV": 0.05, "weight_percent": 18}], "minority_spin_over_majority_eV": 0.007}, "valence_edge": {"shift_eV": -0.025, "weight_kept_percent": 97, "on_the_dopant_percent": 0.7, "minority_spin_over_majority_eV": 0.003}, "dopant's_own_levels": [{"shell": "s", "lies": "in the conduction band", "spin": "majority", "mean_eV": 2.57, "range_eV": [2.08, 2.79], "filled_percent": 55, "on_the_dopant_percent": 30}, {"shell": "s", "lies": "in the conduction band", "spin": "minority", "mean_eV": 2.66, "range_eV": [2.29, 2.87], "filled_percent": 37, "on_the_dopant_percent": 29}], "energies_looked_at_eV": [-1.2, 6.0]}, "TASK, a meta-GGA made for band gaps": {"k_mesh": "5×5×5, through Γ", "spin": "It was started with a moment, and the array's moments are all parallel. An edge's level is the two spins' mean.", "outcome": "It gives no free carriers to the host's bands. The Fermi level lies in a partly filled band of the dopant's own making.", "undoped_gap_eV": 2.954, "gap_change_eV": -0.079, "conduction_edge": {"shift_eV": -0.098, "weight_kept_percent": 95, "on_the_dopant_percent": 6.0, "split_in_the_majority_spin_between": [{"shift_eV": -0.682, "weight_percent": 11}, {"shift_eV": -0.065, "weight_percent": 65}, {"shift_eV": 0.088, "weight_percent": 19}], "minority_spin_over_majority_eV": 0.011}, "valence_edge": {"shift_eV": -0.019, "weight_kept_percent": 96, "on_the_dopant_percent": 0.8, "minority_spin_over_majority_eV": 0.007}, "impurity_bands_in_the_gap": [{"spin": "majority", "mean_eV": 2.76, "range_eV": [2.29, 2.98], "filled_percent": 63, "on_the_dopant_percent": 31, "on_its_neighbours_percent": 39, "can_hold_electrons": 1}], "dopant's_own_levels": [{"shell": "s", "lies": "in the gap", "spin": "majority", "mean_eV": 2.77, "range_eV": [2.29, 2.98], "filled_percent": 62, "on_the_dopant_percent": 31}, {"shell": "s", "lies": "in the conduction band", "spin": "minority", "mean_eV": 2.9, "range_eV": [2.39, 3.12], "filled_percent": 35, "on_the_dopant_percent": 31}], "energies_looked_at_eV": [-1.2, 6.4]}, "LAK, a meta-GGA made for gaps and bonding": {"k_mesh": "5×5×5, through Γ", "spin": "It was started with a moment, and the array's moments are all parallel. An edge's level is the two spins' mean.", "outcome": "It gives no free carriers to the host's bands. The Fermi level lies in a partly filled band of the dopant's own making.", "moment_bohr_magnetons": {"cell": 0.76, "in_the_dopant's_sphere": 0.13, "in_its_neighbours'": 0.28}, "undoped_gap_eV": 3.008, "gap_change_eV": -0.086, "conduction_edge": {"shift_eV": -0.1, "weight_kept_percent": 94, "on_the_dopant_percent": 5.8, "split_in_the_majority_spin_between": [{"shift_eV": -0.762, "weight_percent": 10}, {"shift_eV": -0.071, "weight_percent": 65}, {"shift_eV": 0.052, "weight_percent": 18}], "minority_spin_over_majority_eV": 0.036}, "valence_edge": {"shift_eV": -0.014, "weight_kept_percent": 96, "on_the_dopant_percent": 1.0, "minority_spin_over_majority_eV": 0.016}, "impurity_bands_in_the_gap": [{"spin": "majority", "mean_eV": 2.68, "range_eV": [2.26, 2.88], "filled_percent": 88, "on_the_dopant_percent": 32, "on_its_neighbours_percent": 40, "can_hold_electrons": 1}], "dopant's_own_levels": [{"shell": "s", "lies": "in the gap", "spin": "majority", "mean_eV": 2.69, "range_eV": [2.26, 2.88], "filled_percent": 87, "on_the_dopant_percent": 32}, {"shell": "s", "lies": "in the conduction band", "spin": "minority", "mean_eV": 3.14, "range_eV": [2.89, 3.34], "filled_percent": 5, "on_the_dopant_percent": 29}], "energies_looked_at_eV": [-1.2, 6.4]}}, "run_times": ["PBEsol relaxation of a doped cell in VASP, 12 runs (72 atoms): 142 to 376 s each on 8 vCPUs (AMD EPYC, Intel Xeon).", "r²SCAN relaxation of a doped cell in VASP, 5 runs (72 to 96 atoms): 446 to 3,166 s each on 32 vCPUs (AMD EPYC, Intel Xeon).", "r²SCAN relaxation of a doped cell in VASP, 2 runs (96 atoms): 1,042 to 1,530 s each on 16 vCPUs (AMD EPYC).", "r²SCAN bands of the doped cell in VASP, 2 runs (96 atoms): 811 to 2,422 s each on 32 vCPUs (AMD EPYC).", "r²SCAN stress of the doped cell in VASP, 2 runs (96 atoms): 1,515 to 3,285 s each on 32 vCPUs (AMD EPYC).", "r²SCAN stress of the undoped cell in VASP (96 atoms): 1,044 s on 32 vCPUs (AMD EPYC).", "r²SCAN bands of the undoped cell in VASP (96 atoms): 856 s on 32 vCPUs (AMD EPYC).", "TASK bands of the doped cell in VASP (96 atoms): 1,576 s on 32 vCPUs (AMD EPYC).", "TASK bands of the undoped cell in VASP (96 atoms): 640 s on 32 vCPUs (AMD EPYC).", "LAK bands of the doped cell in VASP (96 atoms): 2,276 s on 32 vCPUs (AMD EPYC).", "LAK bands of the undoped cell in VASP (96 atoms): 550 s on 32 vCPUs (Intel Xeon).", "HSE06 bands of the doped cell in VASP (96 atoms): 12,974 s on 32 vCPUs (AMD EPYC).", "HSE06 bands of the undoped cell in VASP (96 atoms): 4,490 s on 32 vCPUs (AMD EPYC)."]}